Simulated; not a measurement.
{"formula": "Cs2SnTe2Se", "space_group": "C2/m", "property": "orbital make-up of the electronic states", "method": {"name": "r²SCAN+rVV10, with Löwdin's projections of the states", "program": "our DFT code", "known_error": "In our tests on 61 crystals, our DFT code and VASP agreed within 0.05 eV on a centre and 1 point on a share nine times in ten, but another choice of orbitals often changes a share by 10 to 60% of itself, and typically moves a centre by 0.1 eV, or by 0.3 for an early metal's d and 0.7 for a metal's p."}, "notes": ["Our DFT code projects the states on free atoms' orbitals, made orthogonal by Löwdin's method, and our own script averages over energy, so counts and shares are approximate.", "A shell's centre is the mean energy of the middle 80% of its filled states, over all its element's atoms, and its marks are the means around their 10% and 90% points. Its count includes its share of the bonds, so a formally empty shell has one too.", "Energies are from the valence-band top, and states are counted down to −17 eV. A shell may have gaps between its marks, so its centre is a mean and needn't be a level. Weight in a distant band can pull a mark far out, and the centre too.", "The shares of the highest filled and the lowest empty state are means over any states that are degenerate with them. Those within 0.3 eV can differ, since a flatter band nearby can outweigh that state.", "The rest of the states lies in shells that aren't named, such as most elements' outer s, or in no orbital, as between the atoms. Most metals' empty p shells aren't projected on, so their neighbours' counts and shares take in part of that weight.", "The empty d shell of Cs isn't projected on, so the other atoms' shares take in part of that weight.", "These states are calculated without spin–orbit coupling, which would split Cs 5p, Se 4p, Sn 5p and Te 5p.", "The remaining notes are on the crystal's structure and ground state.", "The gap in r²SCAN+rVV10 is typically 20 to 30% too narrow, by our tests.", "With spin–orbit coupling a gap in r²SCAN+rVV10 is usually too narrow, so it needn't be nearer the real one than the gap without."], "structure": {"cell": {"a": 15.243, "b": 7.713, "c": 11.091, "beta": 125.49}, "sites": [["Cs", "4i", 0.0899, 0, 0.3529], ["Cs", "4i", 0.283, 0, 0.1623], ["Sn", "4i", 0.3858, 0, 0.8133], ["Te", "4i", 0.1889, 0, 0.7566], ["Te", "4i", 0.4043, 0, 0.5868], ["Se", "4g", 0, 0.2487, 0]], "relaxed_in": "r²SCAN+rVV10", "starting_structure": "a calculated one from the Open Quantum Materials Database"}, "values": {"filled_shells": {"Cs 5p": {"electrons_per_atom": 6.0, "centre_eV": -8.03, "lower_mark_eV": -8.2, "upper_mark_eV": -7.9}, "Sn 5s": {"electrons_per_atom": 1.3, "centre_eV": -7.5, "lower_mark_eV": -12.0, "upper_mark_eV": -5.7}, "Sn 5p": {"electrons_per_atom": 2.2, "centre_eV": null, "lower_mark_eV": null, "upper_mark_eV": -1.8}, "Te 5s": {"electrons_per_atom": 1.8, "centre_eV": -9.71, "lower_mark_eV": -10.5, "upper_mark_eV": -6.1}, "Te 5p": {"electrons_per_atom": 4.8, "centre_eV": -0.83, "lower_mark_eV": -3.2, "upper_mark_eV": -0.2}, "Se 4p": {"electrons_per_atom": 4.7, "centre_eV": -2.04, "lower_mark_eV": -4.8, "upper_mark_eV": -0.6}}, "shares_within_0.3_eV_of_the_valence_band_top_percent": {"Te 5p": 88, "Se 4p": 7, "Sn 5p": 1, "the rest": 3}, "shares_within_0.3_eV_of_the_conduction_band_bottom_percent": {"Te 5p": 32, "Sn 5s": 30, "Se 4p": 23, "Sn 5p": 4, "Te 5s": 1, "the rest": 11}, "shares_of_the_highest_filled_state_percent": {"Te 5p": 93, "Se 4p": 4, "the rest": 2}, "shares_of_the_lowest_empty_state_percent": {"Sn 5s": 32, "Te 5p": 24, "Se 4p": 24, "Sn 5p": 5, "Te 5s": 1, "the rest": 15}}, "ground_state": {"method": "r²SCAN+rVV10", "program": "our DFT code", "energy_above_hull_meV_per_atom": 4, "magnetic_order": "none"}, "notes_on_the_results": {"notes": ["Part of Sn 5p lies far down, among the s bands, which pull its lower mark down to −11.1 eV, and can pull its centre too, which comes out at −4.16 eV, so neither is given as a value.", "The highest energy at which Cs 5p holds most of the states is −7.80 eV, and the next band begins 1.40 eV above that."]}, "run_times": {"this_property": ["Our DFT code, r²SCAN+rVV10 single point with density of states (12 atoms, 4×4×4 k-mesh, 9×9×9 k-mesh for the density of states): 94 s on 16 vCPUs (Intel Xeon)."]}}